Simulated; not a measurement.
{"formula": "Sn2P2Se6", "space_group": "Pc", "property": "electric field gradients and quadrupole couplings", "method": {"name": "r²SCAN+rVV10", "program": "dft", "known_error": "In our tests on 74 crystals, 83 quadrupole couplings of various elements lay typically 10% from the measured ones, and within 25% four times in five, though small ones can be far off."}, "notes": ["The gradients are for atoms at rest. Vzz is the tensor's principal value of largest size. A site's number counts its element's sites in the structure's order.", "Spin–orbit coupling is left out, which can move the gradients at and beside Sn. In our tests it moved some heavy elements' by next to nothing, and Bi's in Bi₂Se₃ by over half.", "The remaining notes are on the crystal's structure and ground state.", "The gap in r²SCAN+rVV10 is typically 20 to 30% too narrow, by our tests."], "values": {"sites": {"Sn1": {"Vzz_1e21_V_per_m2": -5.63, "asymmetry": 0.37}, "Sn2": {"Vzz_1e21_V_per_m2": -7.06, "asymmetry": 0.67}, "P1": {"Vzz_1e21_V_per_m2": 0.49, "asymmetry": 0.59, "Vzz_axis": "towards a neighbouring Se"}, "P2": {"Vzz_1e21_V_per_m2": 0.57, "asymmetry": 0.62, "Vzz_axis": "towards a neighbouring Se"}, "Se1": {"Vzz_1e21_V_per_m2": 40.3, "asymmetry": 0.58}, "Se2": {"Vzz_1e21_V_per_m2": 39.5, "asymmetry": 0.4}, "Se3": {"Vzz_1e21_V_per_m2": 39.8, "asymmetry": 0.06}, "Se4": {"Vzz_1e21_V_per_m2": 42.6, "asymmetry": 0.44}, "Se5": {"Vzz_1e21_V_per_m2": 41.9, "asymmetry": 0.4}, "Se6": {"Vzz_1e21_V_per_m2": 42.2, "asymmetry": 0.53}}}, "structure": {"cell": {"a": 6.867, "b": 7.735, "c": 11.946, "beta": 124.34}, "sites": [["Sn", "2a", 0, 0.119, 0], ["Sn", "2a", 0.4584, 0.3644, 0.5079], ["P", "2a", 0.0752, 0.3597, 0.6459], ["P", "2a", 0.3231, 0.1463, 0.7748], ["Se", "2a", 0.094, 0.0602, 0.2617], ["Se", "2a", 0.3137, 0.4429, 0.1558], ["Se", "2a", 0.481, 0.0552, 0.6674], ["Se", "2a", 0.5696, 0.2519, 0.9772], ["Se", "2a", 0.8276, 0.2421, 0.4472], ["Se", "2a", 0.9042, 0.4529, 0.7437]], "relaxed_in": "r²SCAN+rVV10", "starting_structure": "a calculated one from the Materials Project"}, "ground_state": {"method": "r²SCAN+rVV10", "program": "dft", "energy_above_hull_meV_per_atom": 10, "magnetic_order": "none"}, "notes_on_the_results": {"notes": ["By Löwdin's projections, P1's p orbital along the axis of Vzz holds 1.00 electrons, and the two across it 1.02 each on average; P2's p orbital along the axis of Vzz holds 1.00 electrons, and the two across it 1.02 each on average. These counts move charge from anions to cations, so they compare only between sites with like neighbours, and to about 0.03 electron. In our tests an imbalance of under 0.2 electron followed the gradient poorly."]}, "run_times": {"this_property": ["r²SCAN+rVV10 single point with electric field gradients (20 atoms, 72 k-points): 27 s on 16 vCPUs (AMD EPYC).", "r²SCAN+rVV10 single point (20 atoms, 72 k-points): 47 s on 16 vCPUs (AMD EPYC).", "Together these used 20 vCPU-minutes."]}}